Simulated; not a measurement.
{"material": "amorphous SiO₂/largely crystalline HfO₂ with an oxide layer of 75% Sn and 25% Ca", "family": "dipole layers between amorphous silica and largely crystalline hafnia", "design": {"dopant": "Ca", "codopant": "Sn", "share": 75}, "added_cations_1e14_per_cm2": {"Ca": 1.81, "Sn": 5.44}, "method": "Learned potentials made this structure. NEP89 quenched the two films, and PET-MAD relaxed them, and then, with every mass set to 25 u, melted the middle of the stack at 5000 K, held it at 3200 K for 4.5 ps, cooled it to 1400 K in 9 ps and then to 100 K, and relaxed it. r²SCAN at 500 eV (PAW, Γ point, dipole correction) then relaxed it for up to 12 steps, towards 0.12 eV/Å. Atoms tagged 0 stayed where the potentials put them, and those tagged 2 moved as one body. The undoped stacks' and crystalline oxides' values were calculated beforehand in the DFT code, with the same PAW files. A threshold shift is the vacuum step of a blank, which is the same stack with a layer of HfO₂, less this stack's.", "check_against_measurements": "This method missed its check: for six elements, differences between mean shifts were 0.32 V off, where 0.25 was allowed and predicting no change gives 0.44. That supports a large change's direction, and not its size. The other quantities are unchecked. No measured shift was compared for Ca. No measured shift was compared for Sn.", "limits": "There is no silicon channel, gate metal or fixed charge, and the layer was put at the interface by hand. The potentials have no explicit long-range electrostatics. PET-MAD's energies favour large dipoles more than r²SCAN's do, so it probably exaggerates differences between layers. The slab's free faces can set its gap. The melt's height is fixed by an assumed volume for each oxide, which the added thickness mostly repeats.", "note": "This is one small glass. Its step scatters from glass to glass by 0.6 to 1.2 V, depending on the layer, so only the mean of many is a prediction. A state's shares are as the DFT code divides it among the atoms, and another division would give other shares.", "zero_of_the_shifts": "The blank only adds HfO₂ to HfO₂, which should shift nothing, yet its vacuum step lies 0.26 ± 0.05 V from that of the stack with no layer, for an unknown cause. So the zero of these shifts is unsure by about that much, and those from the blank were mostly more negative than the measured ones. This layer's mean shift is negative from the blank and positive from the stack with no layer, so the calculation doesn't show which way it moves a threshold.", "threshold_shift_of_all_cells_V": {"mean": -0.205, "standard_error": 0.081, "cells": 120, "mean_from_the_stack_with_no_layer": 0.043}, "r2SCAN": {"vacuum_step_hafnia_less_silica_eV": -2.481, "slab_gap_eV": 2.982, "highest_filled_state_shares": {"O": 0.96, "Si": 0.01, "Hf": 0.01, "Sn": 0.0, "Ca": 0.01}, "lowest_empty_state_shares": {"O": 0.54, "Si": 0.0, "Hf": 0.2, "Sn": 0.26, "Ca": 0.01}, "threshold_shift_V": 0.889, "largest_force_left_eV_per_angstrom": 0.062, "dopants": {"Ca": {"effective_coordination_number": 5.31, "oxygen_bond_angstrom": 2.386, "share_of_its_oxygens_on_Si": 0.36, "share_of_its_oxygens_on_Hf": 0.82}, "Sn": {"effective_coordination_number": 5.01, "oxygen_bond_angstrom": 2.033, "share_of_its_oxygens_on_Si": 0.2, "share_of_its_oxygens_on_Hf": 0.72}}, "Si_O_Si_bridges": 42, "oxygens_on_one_Si": 12, "O_O_bonds": 0}, "structure_from_the_learned_potentials": {"cell_angstrom": [10.5, 10.5, 29.0], "elements": "O O O Si O Si O Si O O O Si Si O Si O Si O O Si O O O Si Si O O O Si Si O Si O Si O Si O Si O Si O O Si O Si O O O O Si O O O O O O O O O O Si O Si O Si O O O O O Si O O O O O Hf O Hf Hf Hf Hf O O O O Hf O O Hf O O Hf O O Hf O O Hf O O O Hf O O O O Hf O Hf Hf O O O Hf O Hf O Hf O Hf O O Hf O O O O O O O O O O Hf Hf O Hf O Hf O O Hf O Sn O O O O O O Ca O O Sn O Sn O O O Sn O Sn Sn Ca O", "tags": "0001011001011100000101101101110001101010100110110100101011000011010100011111211122112121222222122211211121212212221112121112222121121121221221121111111111111111111111", "positions_angstrom": [[5.747, 2.725, 7.67], [1.735, 3.892, 5.702], [0.318, 4.396, 7.848], [6.343, 2.975, 9.15], [6.294, 5.914, 7.53], [3.979, 4.564, 10.619], [3.103, 7.279, 17.504], [0.259, 4.372, 6.221], [9.318, 0.576, 5.44], [1.032, 5.174, 12.59], [5.131, 6.697, 5.434], [9.781, 9.245, 11.34], [1.019, 4.827, 9.322], [0.649, 2.398, 12.522], [8.843, 1.992, 6.1], [10.344, 5.91, 5.817], [7.461, 5.685, 8.632], [9.013, 8.357, 6.08], [1.593, 8.544, 7.804], [8.236, 1.088, 10.74], [6.5, 4.325, 5.479], [5.351, 8.552, 10.08], [10.134, 0.522, 14.43], [5.953, 2.95, 6.081], [1.339, 8.02, 9.314], [9.392, 7.954, 12.227], [3.918, 0.04, 8.667], [0.109, 4.113, 10.487], [0.146, 3.91, 12.127], [4.102, 8.89, 9.087], [9.634, 3.344, 5.61], [9.035, 6.769, 6.282], [1.346, 0.962, 8.472], [3.654, 8.77, 17.092], [1.729, 3.769, 14.98], [6.416, 5.857, 5.901], [0.103, 8.763, 10.032], [2.049, 9.017, 6.321], [7.014, 1.641, 9.807], [10.226, 0.905, 8.503], [4.641, 6.059, 10.71], [4.352, 7.884, 7.773], [3.193, 3.701, 6.43], [1.001, 6.447, 9.339], [5.876, 7.155, 10.804], [0.735, 9.336, 5.464], [2.785, 8.421, 9.946], [5.11, 3.55, 10.019], [9.304, 1.963, 7.669], [7.917, 3.078, 13.221], [8.743, 6.346, 7.854], [9.842, 10.011, 7.776], [0.382, 4.454, 18.72], [4.4, 3.028, 5.516], [8.325, 9.98, 11.027], [3.531, 5.275, 6.911], [2.603, 4.482, 9.712], [3.654, 4.064, 12.141], [7.236, 1.981, 5.765], [2.794, 10.474, 6.429], [9.833, 9.723, 6.176], [7.792, 6.409, 5.326], [0.626, 0.917, 13.191], [9.182, 4.045, 12.875], [3.943, 6.858, 6.537], [9.685, 1.257, 9.991], [7.516, 4.09, 8.949], [7.128, 6.534, 9.952], [2.828, 7.73, 5.724], [3.059, 2.506, 7.552], [2.815, 0.906, 7.781], [6.558, 3.938, 12.975], [4.044, 1.971, 17.969], [9.211, 8.503, 20.071], [3.86, 5.571, 14.64], [2.822, 9.73, 16.15], [0.433, 5.704, 23.243], [0.268, 9.774, 16.915], [9.278, 6.858, 16.446], [0.212, 9.341, 18.823], [2.184, 8.368, 22.138], [7.432, 5.704, 23.243], [4.926, 5.686, 18.651], [9.178, 2.891, 20.001], [7.433, 6.956, 21.66], [7.245, 9.578, 14.359], [9.182, 8.367, 22.141], [5.886, 0.376, 19.676], [7.43, 4.232, 21.855], [5.679, 3.117, 22.145], [0.431, 9.483, 21.856], [9.18, 4.556, 23.67], [7.433, 0.452, 23.249], [7.43, 1.706, 21.668], [6.866, 0.526, 16.741], [0.432, 0.451, 23.25], [5.686, 9.805, 23.671], [2.182, 4.554, 23.673], [8.715, 4.41, 18.503], [0.046, 7.314, 18.156], [7.435, 9.485, 21.852], [5.768, 7.908, 19.989], [7.687, 7.319, 19.448], [3.924, 9.401, 18.579], [5.677, 1.748, 23.622], [2.338, 2.777, 19.995], [2.18, 6.996, 23.611], [0.659, 6.234, 19.728], [5.682, 6.999, 23.613], [3.931, 5.704, 23.241], [4.554, 5.821, 16.626], [3.928, 4.231, 21.853], [9.18, 9.803, 23.674], [9.183, 1.746, 23.622], [3.84, 7.253, 19.525], [9.787, 8.14, 15.0], [6.362, 2.443, 16.149], [2.179, 1.744, 23.624], [6.861, 9.074, 16.192], [5.679, 4.558, 23.667], [3.94, 0.805, 19.526], [5.44, 3.063, 20.025], [5.068, 8.162, 16.435], [2.18, 3.114, 22.148], [0.432, 6.956, 21.658], [3.932, 6.957, 21.658], [2.184, 9.802, 23.669], [0.796, 6.116, 15.964], [9.184, 6.997, 23.615], [8.136, 8.436, 17.605], [1.915, 8.076, 19.977], [0.432, 1.704, 21.666], [2.608, 5.553, 19.785], [7.501, 7.068, 15.297], [9.18, 3.116, 22.147], [1.039, 9.298, 15.007], [3.929, 1.705, 21.666], [5.685, 8.368, 22.139], [9.385, 4.676, 16.635], [3.934, 0.451, 23.249], [3.936, 9.484, 21.855], [9.345, 0.537, 18.993], [7.505, 1.424, 19.506], [0.432, 4.231, 21.856], [4.759, 3.983, 13.756], [4.762, 2.328, 14.874], [7.821, 2.538, 14.794], [0.294, 10.275, 12.074], [5.823, 4.407, 16.145], [1.646, 0.272, 19.368], [3.087, 4.462, 17.241], [9.338, 1.044, 16.369], [7.484, 2.779, 17.97], [7.63, 6.0, 17.946], [0.978, 4.245, 16.759], [9.091, 5.786, 19.981], [0.511, 1.975, 19.382], [1.948, 7.783, 14.128], [8.088, 1.839, 12.171], [1.99, 0.453, 13.96], [1.811, 5.818, 14.246], [0.644, 2.265, 17.324], [7.917, 7.939, 13.507], [3.828, 3.943, 19.106], [2.752, 1.667, 15.809], [6.392, 7.387, 12.315]]}, "structure_after_r2SCAN": {"cell_angstrom": [10.5, 10.5, 29.0], "elements": "O O O Si O Si O Si O O O Si Si O Si O Si O O Si O O O Si Si O O O Si Si O Si O Si O Si O Si O Si O O Si O Si O O O O Si O O O O O O O O O O Si O Si O Si O O O O O Si O O O O O Hf O Hf Hf Hf Hf O O O O Hf O O Hf O O Hf O O Hf O O Hf O O O Hf O O O O Hf O Hf Hf O O O Hf O Hf O Hf O Hf O O Hf O O O O O O O O O O Hf Hf O Hf O Hf O O Hf O Sn O O O O O O Ca O O Sn O Sn O O O Sn O Sn Sn Ca O", "tags": "0001011001011100000101101101110001101010100110110100101011000011010100011111211122112121222222122211211121212212221112121112222121121121221221121111111111111111111111", "positions_angstrom": [[5.747, 2.725, 7.67], [1.735, 3.892, 5.702], [0.318, 4.396, 7.848], [6.337, 2.979, 9.145], [6.294, 5.914, 7.53], [3.945, 4.57, 10.522], [3.352, 7.518, 17.069], [0.259, 4.372, 6.221], [9.318, 0.576, 5.44], [1.064, 5.275, 12.364], [5.131, 6.697, 5.434], [9.733, 9.22, 11.255], [0.992, 4.849, 9.284], [0.827, 2.469, 12.144], [8.843, 1.992, 6.1], [10.344, 5.91, 5.817], [7.461, 5.685, 8.632], [9.013, 8.357, 6.08], [1.593, 8.544, 7.804], [8.22, 1.075, 10.703], [6.5, 4.325, 5.479], [5.367, 8.591, 10.014], [10.555, 0.954, 14.305], [5.953, 2.95, 6.081], [1.367, 8.03, 9.309], [9.316, 7.855, 12.022], [3.918, 0.04, 8.667], [-0.025, 4.202, 10.377], [0.196, 3.975, 11.98], [4.092, 8.913, 9.056], [9.634, 3.344, 5.61], [9.035, 6.769, 6.282], [1.346, 0.962, 8.472], [3.934, 8.989, 16.638], [2.086, 3.945, 14.657], [6.416, 5.857, 5.901], [0.134, 8.8, 9.996], [2.049, 9.017, 6.321], [7.001, 1.636, 9.785], [10.226, 0.905, 8.503], [4.552, 6.08, 10.388], [4.352, 7.884, 7.773], [3.193, 3.701, 6.43], [1.045, 6.462, 9.319], [5.768, 7.135, 10.64], [0.735, 9.336, 5.464], [2.8, 8.443, 9.95], [5.083, 3.52, 10.013], [9.304, 1.963, 7.669], [8.005, 3.094, 13.154], [8.743, 6.346, 7.854], [9.842, 10.011, 7.776], [0.598, 4.656, 18.358], [4.4, 3.028, 5.516], [8.272, 9.95, 10.954], [3.531, 5.275, 6.911], [2.54, 4.404, 9.698], [3.728, 4.292, 12.119], [7.236, 1.981, 5.765], [2.794, 10.474, 6.429], [9.833, 9.723, 6.176], [7.792, 6.409, 5.326], [0.804, 1.038, 12.879], [9.338, 3.992, 12.89], [3.943, 6.858, 6.537], [9.688, 1.214, 9.993], [7.516, 4.09, 8.949], [7.118, 6.548, 9.942], [2.828, 7.73, 5.724], [3.059, 2.506, 7.552], [2.815, 0.906, 7.781], [6.735, 4.052, 12.783], [4.52, 1.941, 17.254], [9.438, 8.694, 19.627], [4.13, 5.833, 14.401], [3.173, 9.885, 15.595], [0.626, 6.002, 22.796], [0.708, 9.989, 16.572], [9.573, 7.048, 16.016], [0.544, 9.575, 18.435], [2.376, 8.666, 21.692], [7.624, 6.002, 22.796], [5.132, 6.046, 18.379], [9.385, 3.097, 19.575], [7.626, 7.254, 21.213], [7.33, 9.664, 13.949], [9.375, 8.665, 21.695], [6.092, 0.655, 19.349], [7.623, 4.53, 21.409], [5.872, 3.415, 21.699], [0.624, 9.781, 21.409], [9.373, 4.854, 23.224], [7.626, 0.75, 22.802], [7.623, 2.004, 21.221], [7.162, 0.596, 16.562], [0.625, 0.749, 22.803], [5.879, 10.103, 23.224], [2.375, 4.852, 23.226], [8.855, 4.592, 18.063], [0.3, 7.524, 17.713], [7.627, 9.783, 21.405], [5.98, 8.251, 19.568], [7.867, 7.509, 19.02], [4.14, 9.665, 18.118], [5.87, 2.046, 23.175], [2.58, 3.07, 19.537], [2.373, 7.294, 23.164], [0.778, 6.478, 19.304], [5.874, 7.297, 23.166], [4.123, 6.002, 22.795], [4.906, 6.048, 16.321], [4.121, 4.529, 21.406], [9.373, 10.101, 23.227], [9.376, 2.045, 23.175], [4.039, 7.659, 19.1], [10.049, 8.437, 14.763], [6.237, 2.421, 16.043], [2.372, 2.042, 23.177], [7.157, 9.24, 15.834], [5.872, 4.856, 23.221], [4.213, 1.168, 19.023], [5.456, 3.292, 19.529], [5.384, 8.34, 16.104], [2.372, 3.412, 21.701], [0.624, 7.254, 21.211], [4.125, 7.255, 21.211], [2.377, 10.1, 23.222], [1.04, 6.267, 15.536], [9.377, 7.295, 23.168], [8.397, 8.52, 17.213], [2.093, 8.421, 19.544], [0.624, 2.002, 21.219], [2.75, 5.942, 19.454], [7.722, 7.147, 14.947], [9.373, 3.414, 21.7], [1.332, 9.433, 14.581], [4.122, 2.003, 21.219], [5.877, 8.666, 21.692], [9.631, 4.85, 16.27], [4.127, 0.749, 22.802], [4.129, 9.782, 21.408], [9.658, 0.742, 18.595], [7.804, 1.537, 19.099], [0.625, 4.529, 21.409], [4.984, 4.143, 13.636], [4.882, 2.378, 14.517], [7.834, 2.545, 14.684], [0.163, 10.222, 12.127], [5.931, 4.455, 15.796], [1.956, 0.6, 18.975], [3.348, 4.711, 16.976], [9.505, 1.344, 16.067], [7.643, 2.929, 17.657], [7.665, 6.108, 17.586], [1.259, 4.453, 16.406], [9.254, 5.991, 19.538], [0.756, 2.241, 18.965], [2.153, 7.894, 13.68], [8.15, 1.842, 12.115], [2.238, 0.482, 13.395], [2.115, 5.936, 13.851], [0.905, 2.493, 16.942], [7.723, 7.937, 13.116], [3.96, 4.436, 18.883], [2.836, 1.757, 15.292], [6.122, 7.271, 12.217]]}, "run_times": ["melt and quench of 2 cells with the learned potential PET-MAD, 64 runs (166 atoms): 2,030 to 5,473 s each on 4 vCPUs (AMD EPYC, Intel Xeon).", "r²SCAN relaxation, 126 runs (166 atoms): 122 to 878 s each on 16 vCPUs (AMD EPYC, Intel Xeon).", "HSE06 single point, 4 runs (166 atoms): 543 to 712 s each on 16 vCPUs (AMD EPYC, Intel Xeon)."]}